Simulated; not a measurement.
{"formula": "Pd14GaTe", "space_group": "Amm2", "property": "relaxed structure and formation energy", "method": {"name": "r²SCAN", "program": "dft", "known_error": "On alloys and other crystals with few anions or none in our tests, it missed measured formation enthalpies by 0.05 eV per atom and volumes by 1.5% on average. Its competing phases and elements may have used any of our builds. Put on one zero, their energies agreed within 0.13 meV per atom in nine of ten, but about one magnetic run in fifty ended in another state."}, "notes": ["A learned potential took the relaxation's first steps, and DFT finished it. No distortion of lower symmetry was looked for, except any that an order of spins or orbitals brings, so the crystal may be unstable against one.", "The values with spin–orbit coupling rest on a further run, with no atom moved. All the others leave it out.", "The hull is built from a list of measured and predicted phases of these elements, in the same method. Most of those were relaxed by a learned potential and then loosely by DFT, which in a few left the potential's cell as it was.", "In our tests the cohesive energies of 22 transition metals missed by 0.4 eV per atom on average, and a compound carries its elements' errors in proportion.", "The states at the Fermi level are averaged over about 0.1 eV.", "A label such as Pd1 counts that element's sites, in the structure's order.", "Our list of phases has no other structure of this formula, so none was compared."], "values": {"formation_energy_eV_per_atom": -0.124, "energy_above_hull_meV_per_atom": 86, "cohesive_energy_eV_per_atom": 4.03, "band_gap_eV": 0.0, "states_at_fermi_level_per_eV_per_atom": 1.02, "unenhanced_sommerfeld_coefficient_mJ_per_K2_per_mol_of_atoms": 2.4, "density_g_per_cm3": 11.41, "volume_Å3_per_atom": 15.35, "magnetic_order": "none", "formation_energy_with_spin_orbit_eV_per_atom": -0.121, "band_gap_with_spin_orbit_eV": 0.0, "states_at_fermi_level_with_spin_orbit_per_eV_per_atom": 1.01, "dimensions_of_bonding": 3, "is_polar": true, "nearest_neighbours_Å": {"Pd–Ga": 2.65, "Pd–Te": 2.67, "Pd–Pd": 2.69}, "neighbours": {"Pd1 and Pd2": "12 Pd at 2.74 to 2.96 Å [anticuboctahedron]", "Pd3": "11 Pd at 2.69 to 2.96 Å and 1 Te at 2.90 Å", "Pd4": "11 Pd at 2.72 to 2.96 Å and 1 Ga at 2.81 Å [cuboctahedron]", "Pd5": "12 Pd at 2.69 to 2.99 Å [anticuboctahedron]", "Pd6": "2 Ga at 2.67 and 2.86 Å, 2 Te at 2.71 and 2.81 Å and 8 Pd at 2.74 to 3.00 Å", "Pd7": "1 Ga at 2.65 Å, 1 Te at 2.67 Å and 10 Pd at 2.73 to 3.04 Å", "Ga": "10 Pd at 2.65 to 2.86 Å and 2 Te at 2.96 Å", "Te": "10 Pd at 2.67 to 2.90 Å and 2 Ga at 2.96 Å [TePd₁₀Ga₂ anticuboctahedron]"}, "lowest_mixture_of_other_formulas": [{"formula": "Pd5Ga", "space_group": "Pnma", "share_of_atoms": 0.375, "formation_energy_eV_per_atom": -0.351, "structure_is_by_analogy": true}, {"formula": "Pd5Te", "space_group": "C2/m", "share_of_atoms": 0.375, "formation_energy_eV_per_atom": -0.208, "structure_is_by_analogy": true}, {"formula": "Pd", "share_of_atoms": 0.25}], "energy_above_that_mixture_meV_per_atom": 86}, "structure": {"cell": {"a": 8.901, "b": 5.921, "c": 9.318}, "sites": [["Pd", "2a", 0, 0, -0.0002], ["Pd", "2a", 0, 0, 0.5], ["Pd", "4c", 0.2426, 0, 0.69], ["Pd", "4c", 0.2488, 0, 0.19], ["Pd", "4d", 0, 0.2477, 0.252], ["Pd", "4e", 0.5, 0.2467, 0.636], ["Pd", "8f", 0.2604, 0.2434, 0.4391], ["Ga", "2b", 0.5, 0, 0.3726], ["Te", "2b", 0.5, 0, 0.8806]], "relaxed_in": "r²SCAN", "before_relaxation": {"source": "a calculated one from the Alexandria database", "space_group": "Amm2", "cell": {"a": 9.038, "b": 5.915, "c": 9.439}, "sites": [["Pd", "2a", 0, 0, 0], ["Pd", "2a", 0, 0, 0.4993], ["Pd", "4c", 0.2438, 0, 0.6847], ["Pd", "4c", 0.2494, 0, 0.1854], ["Pd", "4d", 0, 0.2485, 0.2512], ["Pd", "4e", 0.5, 0.2474, 0.6265], ["Pd", "8f", 0.2588, 0.2449, 0.4343], ["Ga", "2b", 0.5, 0, 0.366], ["Te", "2b", 0.5, 0, 0.8718]]}}, "notes_on_the_results": {"notes": ["The formation energy is relative to fcc Pd (ferromagnetic in r²SCAN, unlike the real metal; the moments lower that metal by about 10 meV per Pd atom), α-Ga and trigonal Te.", "No lower state came from starting with parallel or opposed spins."]}, "run_times": {"relaxation_and_ground_state": ["The learned potential PET-MAD, first guess at the structure, which DFT may not use (16 atoms): 14 s on 4 vCPUs (AMD EPYC).", "r²SCAN single point, 2 runs (16 atoms): 55 s (144 k-points, light settings) and 70 s (48 k-points, spin-polarised) on 4 vCPUs (Intel Xeon).", "r²SCAN single point, 22 runs: from 34 s to 1.7 min (both of those: 16 atoms, 144 k-points, spin-polarised, light settings) on 16 vCPUs (Intel Xeon), summing to 20 min.", "r²SCAN relaxation, 2 runs (16 atoms): 43 s (180 k-points, 5 steps) and 2.1 min (1,008 k-points, 4 steps) on 16 vCPUs (Intel Xeon).", "r²SCAN single point with band energies (16 atoms, 180 k-points, bands at 154 k-points): 77 s on 16 vCPUs (Intel Xeon).", "r²SCAN single point with density of states (16 atoms, 108 k-points, 864-point k-mesh for the density of states): 53 s on 16 vCPUs (Intel Xeon).", "r²SCAN+SOC single point with density of states (16 atoms, 108 k-points, 864-point k-mesh for the density of states): 3.2 min on 16 vCPUs (Intel Xeon).", "Together these used 7.7 vCPU-hours."]}}